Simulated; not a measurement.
{"material": "amorphous SiO₂/largely crystalline HfO₂ with an oxide layer of 50% Gd and 50% Ti", "family": "dipole layers between amorphous silica and largely crystalline hafnia", "design": {"dopant": "Gd", "codopant": "Ti", "share": 50}, "added_cations_1e14_per_cm2": {"Gd": 3.63, "Ti": 3.63}, "method": "Learned potentials made this structure. NEP89 quenched the two films, and PET-MAD relaxed them, and then, with every mass set to 25 u, melted the middle of the stack at 5000 K, held it at 3200 K for 4.5 ps, cooled it to 1400 K in 9 ps and then to 100 K, and relaxed it. r²SCAN in VASP at 420 eV (PAW, Γ point, dipole correction) then relaxed it for up to 12 steps, towards 0.12 eV/Å. Atoms tagged 0 stayed where the potentials put them, and those tagged 2 moved as one body. A threshold shift is the vacuum step of a blank, which is the same stack with a layer of HfO₂, less this stack's. The learned potential is poor for open 4f shells, so it melted Y in place of Gd, and only the DFT relaxation tells the two apart. There Gd is trivalent, with its 4f electrons held in the core, so their levels are left out of the gap. Our DFT code has no PAW file of Eu, Gd or Yb with 4f in the core, so VASP calculated these cells. The undoped ones are our DFT code's.", "check_against_measurements": "This method missed its check: for six elements, differences between mean shifts were 0.32 V off, where 0.25 was allowed and predicting no change gives 0.44. That supports a large change's direction, and not its size. The other quantities are unchecked. Measured with Gd alone, in other stacks: about −0.35 V from a cap of unknown dose, though +0.11 V without the gate's silicon overlayer (Caraveo-Frescas et al., Applied Physics Letters, 2012). Measured with Ti alone, in other stacks: about +0.25 V for 1 nm of its oxide (Maeng et al., Applied Physics Letters 96, 082905, 2010).", "limits": "There is no silicon channel, gate metal or fixed charge, and the layer was put at the interface by hand. The potentials have no explicit long-range electrostatics. PET-MAD's energies favour large dipoles more than r²SCAN's do, so it probably exaggerates differences between layers. The slab's free faces can set its gap. The melt's height is fixed by an assumed volume for each oxide, which the added thickness mostly repeats.", "note": "This is one small glass. Its step scatters from glass to glass by 0.6 to 1.2 V, depending on the layer, so only the mean of many is a prediction. A state's shares are of its weight inside VASP's PAW spheres, and another division would give other shares.", "zero_of_the_shifts": "The blank only adds HfO₂ to HfO₂, which should shift nothing, yet its vacuum step lies 0.26 ± 0.05 V from that of the stack with no layer, for an unknown cause. So the zero of these shifts is unsure by about that much, and those from the blank were mostly more negative than the measured ones.", "threshold_shift_of_all_cells_V": {"mean": -0.309, "standard_error": 0.072, "cells": 126, "mean_from_the_stack_with_no_layer": -0.04}, "r2SCAN": {"vacuum_step_hafnia_less_silica_eV": -0.484, "slab_gap_eV": 3.476, "highest_filled_state_shares": {"O": 0.95, "Si": 0.0, "Hf": 0.05, "Ti": 0.0, "Gd": 0.0}, "lowest_empty_state_shares": {"O": 0.11, "Si": 0.02, "Hf": 0.0, "Ti": 0.87, "Gd": 0.0}, "threshold_shift_V": -0.782, "largest_force_left_eV_per_angstrom": 0.151, "dopants": {"Gd": {"effective_coordination_number": 5.44, "oxygen_bond_angstrom": 2.299, "share_of_its_oxygens_on_Si": 0.33, "share_of_its_oxygens_on_Hf": 0.57}, "Ti": {"effective_coordination_number": 4.29, "oxygen_bond_angstrom": 1.878, "share_of_its_oxygens_on_Si": 0.31, "share_of_its_oxygens_on_Hf": 0.56}}, "Si_O_Si_bridges": 43, "oxygens_on_one_Si": 10, "O_O_bonds": 0}, "structure_from_the_learned_potentials": {"cell_angstrom": [10.5, 10.5, 29.0], "elements": "O O Si O O O O O O Si Si O Si Si Si O O O Si O O O Si O O O Si Si O O Si O O O Si O Si O O Si O O O O O Si O Si O Si Si O O Si Si Si O O O O O Si O O O O Si Si O O O O Hf O O Hf Hf O O Hf O O O Hf O O O O O O O O O Hf O O O Hf Hf O O Hf O Hf O O Hf O Hf O Hf O O O Hf O Hf Hf O O O O O Hf Hf O Hf Hf Hf Hf O O O O O O Hf O O O O Hf O O O Ti Gd Ti O O O O O O Ti O O O O Ti O Gd O O Gd Gd", "tags": "0111101110000010111110111110000101101110001000100110001101101110110101012112212111112221121122221122211112222121211112222211211211111122112222221111111111111111111111", "positions_angstrom": [[4.499, 5.243, 8.15], [1.946, 2.105, 9.646], [5.195, 3.72, 12.315], [9.138, 0.141, 14.242], [1.986, 0.437, 11.723], [5.368, 9.921, 7.98], [5.464, 7.464, 12.599], [9.738, 1.804, 12.16], [10.004, 6.176, 10.827], [0.792, 3.009, 8.801], [7.914, 2.068, 6.527], [8.447, 5.785, 8.66], [2.76, 0.124, 5.786], [0.438, 2.083, 6.016], [8.815, 6.739, 9.88], [2.792, 8.955, 5.373], [1.692, 6.168, 12.126], [9.407, 8.113, 9.226], [0.281, 6.97, 12.014], [7.56, 6.916, 10.894], [0.672, 10.259, 9.487], [0.823, 3.657, 5.632], [6.085, 7.56, 11.125], [6.345, 1.009, 9.971], [8.852, 1.247, 16.548], [8.729, 10.195, 10.503], [5.187, 0.912, 13.816], [3.788, 9.513, 8.174], [1.086, 4.467, 8.082], [6.609, 2.054, 5.522], [2.963, 7.455, 6.204], [5.065, 6.754, 10.142], [4.731, 3.863, 5.896], [6.331, 4.443, 13.18], [4.513, 5.262, 9.779], [4.02, 1.155, 5.368], [2.384, 4.778, 11.749], [0.279, 8.547, 11.397], [8.142, 2.617, 14.044], [8.201, 5.135, 7.203], [9.337, 1.757, 5.773], [6.716, 5.608, 6.634], [9.229, 4.328, 12.387], [8.079, 3.522, 7.231], [2.84, 0.066, 7.406], [6.01, 0.874, 8.396], [5.32, 4.148, 10.714], [5.057, 2.26, 6.054], [9.622, 5.495, 6.433], [10.19, 3.264, 11.613], [7.186, 10.475, 10.91], [3.342, 8.028, 7.681], [1.396, 0.926, 5.326], [5.08, 5.308, 6.621], [2.034, 0.496, 10.138], [4.426, 8.278, 13.579], [7.493, 1.018, 7.717], [3.862, 2.598, 17.619], [5.127, 2.102, 12.667], [1.676, 6.366, 6.22], [2.971, 4.98, 10.26], [8.601, 1.284, 13.235], [10.175, 3.296, 9.978], [4.261, 6.503, 5.823], [3.317, 10.016, 9.671], [6.777, 0.252, 17.772], [0.707, 5.04, 6.57], [10.038, 9.327, 10.106], [0.707, 1.94, 7.598], [1.26, 3.605, 12.12], [5.08, 1.998, 7.667], [6.297, 9.132, 10.814], [8.98, 4.873, 22.135], [5.509, 10.302, 20.002], [7.641, 6.682, 14.955], [3.729, 2.286, 23.24], [7.229, 2.287, 23.242], [6.387, 0.868, 14.931], [5.478, 6.235, 23.615], [5.484, 8.995, 18.317], [1.999, 5.079, 20.025], [3.777, 7.854, 17.768], [8.968, 5.653, 20.046], [1.64, 8.494, 17.558], [0.225, 9.009, 21.859], [8.981, 3.43, 23.664], [3.728, 9.008, 21.856], [0.996, 9.179, 15.633], [9.031, 2.22, 19.113], [3.733, 6.287, 21.657], [6.097, 9.073, 16.183], [10.439, 7.422, 17.871], [7.223, 9.007, 21.857], [8.973, 10.121, 22.142], [7.227, 6.288, 21.657], [8.974, 0.987, 23.615], [5.385, 5.099, 19.928], [0.317, 6.134, 19.426], [5.476, 10.125, 22.145], [7.233, 3.758, 21.849], [1.978, 3.428, 23.658], [0.193, 0.914, 19.534], [1.162, 1.012, 14.282], [5.399, 4.055, 18.088], [1.82, 2.299, 19.212], [0.229, 6.289, 21.655], [5.481, 4.875, 22.134], [5.477, 0.99, 23.621], [0.225, 7.532, 23.245], [8.951, 10.352, 20.043], [3.727, 7.533, 23.245], [1.036, 2.436, 16.403], [8.973, 8.676, 23.669], [5.381, 7.615, 19.815], [1.944, 3.677, 17.732], [4.029, 1.474, 14.897], [7.09, 6.272, 19.508], [0.227, 2.285, 23.239], [1.976, 6.233, 23.611], [3.731, 3.757, 21.847], [1.977, 0.986, 23.612], [0.225, 1.038, 21.656], [6.989, 7.484, 17.88], [7.319, 1.161, 19.565], [7.223, 7.532, 23.246], [1.867, 7.602, 19.473], [5.188, 1.315, 16.647], [1.976, 10.12, 22.14], [0.153, 0.528, 15.943], [3.603, 6.57, 19.568], [4.579, 7.353, 14.966], [2.787, 4.467, 15.699], [2.066, 10.446, 20.068], [6.424, 2.844, 16.817], [3.734, 1.038, 21.658], [1.976, 8.676, 23.668], [3.648, 1.199, 19.495], [4.043, 0.033, 17.86], [7.224, 1.038, 21.658], [0.229, 3.758, 21.845], [5.474, 8.679, 23.674], [1.98, 4.872, 22.134], [8.977, 6.235, 23.613], [5.479, 3.432, 23.66], [1.874, 6.885, 16.254], [7.749, 10.275, 15.994], [9.865, 7.072, 15.642], [3.492, 6.089, 16.18], [5.599, 2.332, 19.433], [5.413, 5.615, 16.59], [9.188, 4.722, 15.343], [4.907, 9.868, 13.45], [0.204, 4.633, 18.001], [8.869, 9.0, 16.193], [8.138, 4.418, 13.865], [7.328, 4.716, 18.275], [3.617, 4.234, 12.721], [2.896, 8.297, 13.223], [10.311, 7.284, 13.501], [6.341, 7.16, 16.007], [0.653, 10.376, 17.869], [8.796, 3.437, 17.185], [3.466, 5.194, 18.01], [7.337, 0.644, 12.384], [1.26, 9.586, 13.272], [2.27, 2.762, 14.382]]}, "structure_after_r2SCAN": {"cell_angstrom": [10.5, 10.5, 29.0], "elements": "O O Si O O O O O O Si Si O Si Si Si O O O Si O O O Si O O O Si Si O O Si O O O Si O Si O O Si O O O O O Si O Si O Si Si O O Si Si Si O O O O O Si O O O O Si Si O O O O Hf O O Hf Hf O O Hf O O O Hf O O O O O O O O O Hf O O O Hf Hf O O Hf O Hf O O Hf O Hf O Hf O O O Hf O Hf Hf O O O O O Hf Hf O Hf Hf Hf Hf O O O O O O Hf O O O O Hf O O O Ti Gd Ti O O O O O O Ti O O O O Ti O Gd O O Gd Gd", "tags": "0111101110000010111110111110000101101110001000100110001101101110110101012112212111112221121122221122211112222121211112222211211211111122112222221111111111111111111111", "positions_angstrom": [[4.499, 5.243, 8.15], [1.974, 2.156, 9.619], [5.076, 3.89, 12.273], [9.052, 0.297, 14.218], [1.942, 0.573, 11.695], [5.368, 9.921, 7.98], [5.311, 7.662, 12.531], [9.709, 1.878, 12.124], [9.941, 6.324, 10.832], [0.792, 3.009, 8.801], [7.914, 2.068, 6.527], [8.447, 5.785, 8.66], [2.76, 0.124, 5.786], [0.438, 2.083, 6.016], [8.743, 6.81, 9.855], [2.792, 8.955, 5.373], [1.598, 6.306, 12.158], [9.309, 8.198, 9.184], [0.214, 7.148, 12.005], [7.454, 6.968, 10.842], [0.654, 10.332, 9.434], [0.823, 3.657, 5.632], [6.0, 7.675, 11.08], [6.303, 1.1, 9.957], [8.631, 1.667, 16.451], [8.7, 10.318, 10.447], [5.021, 1.146, 13.78], [3.788, 9.513, 8.174], [1.086, 4.467, 8.082], [6.609, 2.054, 5.522], [2.963, 7.455, 6.204], [4.973, 6.897, 10.08], [4.731, 3.863, 5.896], [6.193, 4.643, 13.148], [4.433, 5.394, 9.753], [4.02, 1.155, 5.368], [2.285, 4.943, 11.702], [0.217, 8.685, 11.331], [8.08, 2.752, 13.948], [8.201, 5.135, 7.203], [9.337, 1.757, 5.773], [6.716, 5.608, 6.634], [9.122, 4.402, 12.217], [8.079, 3.522, 7.231], [2.84, 0.066, 7.406], [6.01, 0.874, 8.396], [5.236, 4.296, 10.686], [5.057, 2.26, 6.054], [9.622, 5.495, 6.433], [10.126, 3.331, 11.537], [7.16, 10.573, 10.882], [3.342, 8.028, 7.681], [1.396, 0.926, 5.326], [5.08, 5.308, 6.621], [2.023, 0.543, 10.115], [4.264, 8.53, 13.466], [7.493, 1.018, 7.717], [3.62, 3.007, 17.506], [5.042, 2.282, 12.589], [1.676, 6.366, 6.22], [2.879, 5.161, 10.22], [8.537, 1.402, 13.176], [10.129, 3.288, 9.911], [4.261, 6.503, 5.823], [3.295, 10.032, 9.666], [6.56, 0.695, 17.753], [0.707, 5.04, 6.57], [9.984, 9.421, 10.033], [0.707, 1.94, 7.598], [1.173, 3.749, 12.034], [5.08, 1.998, 7.667], [6.292, 9.226, 10.757], [8.747, 5.331, 22.055], [5.305, 10.745, 19.96], [7.466, 7.393, 15.017], [3.495, 2.744, 23.161], [6.995, 2.745, 23.163], [6.214, 1.186, 14.886], [5.244, 6.693, 23.536], [5.242, 9.422, 18.335], [1.769, 5.508, 19.96], [3.57, 8.294, 17.773], [8.739, 6.057, 19.973], [1.441, 8.89, 17.568], [-0.009, 9.467, 21.779], [8.748, 3.889, 23.585], [3.495, 9.467, 21.776], [0.764, 9.476, 15.632], [8.807, 2.637, 19.04], [3.499, 6.745, 21.577], [5.805, 9.528, 16.226], [10.228, 7.857, 17.874], [6.989, 9.466, 21.778], [8.74, 10.579, 22.062], [6.993, 6.747, 21.577], [8.74, 1.445, 23.535], [5.146, 5.518, 19.842], [0.094, 6.547, 19.374], [5.243, 10.583, 22.065], [7.0, 4.216, 21.769], [1.744, 3.886, 23.579], [-0.038, 1.341, 19.474], [0.997, 1.272, 14.31], [5.169, 4.47, 17.996], [1.583, 2.729, 19.121], [-0.005, 6.747, 21.576], [5.248, 5.333, 22.054], [5.244, 1.448, 23.542], [-0.008, 7.99, 23.165], [8.724, 10.799, 19.972], [3.494, 7.991, 23.165], [0.758, 2.825, 16.354], [8.739, 9.135, 23.59], [5.158, 8.024, 19.795], [1.703, 4.087, 17.632], [3.851, 1.739, 14.823], [6.861, 6.678, 19.453], [-0.007, 2.744, 23.159], [1.743, 6.691, 23.532], [3.497, 4.215, 21.767], [1.743, 1.444, 23.532], [-0.009, 1.496, 21.576], [6.766, 7.934, 17.884], [7.093, 1.61, 19.518], [6.99, 7.991, 23.166], [1.658, 7.999, 19.441], [4.97, 1.703, 16.604], [1.743, 10.578, 22.06], [-0.088, 0.835, 15.928], [3.392, 6.973, 19.503], [4.382, 7.729, 14.911], [2.546, 4.838, 15.629], [1.836, 10.897, 20.004], [6.174, 3.251, 16.712], [3.501, 1.496, 21.578], [1.743, 9.134, 23.588], [3.39, 1.652, 19.427], [3.831, 0.467, 17.845], [6.991, 1.497, 21.579], [-0.005, 4.216, 21.765], [5.24, 9.138, 23.594], [1.747, 5.33, 22.054], [8.744, 6.693, 23.534], [5.246, 3.891, 23.58], [1.683, 7.266, 16.292], [7.522, 10.669, 16.058], [9.656, 7.516, 15.638], [3.277, 6.454, 16.114], [5.362, 2.749, 19.319], [5.187, 6.024, 16.546], [8.851, 5.11, 15.159], [4.778, 10.109, 13.377], [-0.01, 5.088, 17.891], [8.75, 9.505, 16.364], [8.008, 4.524, 13.678], [7.088, 5.13, 18.206], [3.517, 4.412, 12.674], [2.739, 8.537, 13.081], [10.223, 7.532, 13.47], [6.095, 7.64, 16.026], [0.472, 10.782, 17.831], [8.582, 3.865, 17.094], [3.238, 5.579, 17.948], [7.29, 0.753, 12.34], [1.058, 9.824, 13.268], [2.081, 3.053, 14.366]]}, "run_times": ["melt and quench of 2 cells with the learned potential PET-MAD, 64 runs (166 atoms): 3,699 to 5,642 s each on 4 vCPUs (AMD EPYC).", "r²SCAN relaxation in VASP, 128 runs (166 atoms): 1,316 to 18,866 s each on 16 vCPUs (AMD EPYC, Intel Xeon).", "HSE06 single point in VASP, 4 runs (166 atoms): 1,279 to 2,992 s each on 16 vCPUs (AMD EPYC, Intel Xeon)."]}